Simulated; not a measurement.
{"formula": "LaZrGa", "space_group": "P4/nmm", "property": "magnetic ground state among collinear orders", "method": {"name": "r²SCAN", "program": "dft", "known_error": "On metals with no moment on V to Ni or in an f shell in our tests, it told rightly whether a magnet has a net moment or is an antiferromagnet in 4 of 7, gave moments to 7 of 18 that have no magnetic order, and made weak magnets' moments several times too large. Its competing phases and elements may have used any of our builds. Put on one zero, their energies agreed within 0.13 meV per atom in nine of ten, but about one magnetic run in fifty ended in another state."}, "notes": ["The moments are spins alone, and a site's is that within a sphere whose radius is about 0.4 of its atom's shortest bond.", "r²SCAN can give a metal moments that are too large, or that the real one lacks, and can choose the wrong order."], "caution": "Some of these results are doubtful; see the notes after them.", "structure": {"origin_choice": 2, "cell": {"a": 4.431, "c": 8.048}, "sites": [["La", "2c", 0.25, 0.25, 0.3514], ["Zr", "2a", 0.75, 0.25, 0], ["Ga", "2c", 0.25, 0.25, 0.7687]], "relaxed_in": "r²SCAN", "starting_structure": "a calculated one from the Alexandria database"}, "values": {"magnetic_order": "antiferromagnetic", "kind_of_order_is_decided_in_this_method": true, "net_moment_μB_per_formula_unit": 0.0, "site_moments_μB": {"La": [0.17, -0.17]}, "list_of_orders": [{"order": "the ground state's order (spins opposed in all of the La–La pairs at 6.47 Å)", "energy_meV_per_magnetic_atom": -13.5}, {"order": "spins opposed in half of the La–Zr pairs at 3.59 Å and none of the La–La pairs at 6.47 Å (0.2 μB on Zr)", "energy_meV_per_magnetic_atom": -0.4}, {"order": "parallel spins", "energy_meV_per_magnetic_atom": 0}]}, "ground_state": {"method": "r²SCAN", "program": "dft", "energy_above_hull_meV_per_atom": 66}, "notes_on_the_results": {"notes": ["By their coarse meshes of k-points, the list's energies can be several meV off.", "Spins are parallel out to 6.27 Å, and opposed in all of the La–La pairs at 6.47 Å and in none at 7.40 Å. The spins form (001) layers 2.4 to 5.7 Å apart, two up and two down.", "This is the lowest state found from seven collinear starts. The list's distances and energies, per La, are from rougher runs with fewer k-points, on the structure relaxed from parallel spins. With the full k-points, and relaxed only where that promised a gain, this state lies 13.1 meV per La below parallel spins. Relaxing this order promised next to no gain, so its structure is the one to which the parallel start relaxed. The list leaves out the state without moments, which lies at +14.2."]}}